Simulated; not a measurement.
{"title": "A matched pair for the selective deposition of HfO₂: Hf(MeCp)₂Me₂, with no inhibitor, on Mo(110) and on SiO₂", "precursor": "Hf(MeCp)₂Me₂ [dimethylbis(methylcyclopentadienyl)hafnium]", "series": ["Selective deposition: Hf(MeCp)₂Me₂ [dimethylbis(methylcyclopentadienyl)hafnium], with no inhibitor, on two surfaces. The first is each member in turn, and the second is amorphous SiO₂ with 4.1 OH per nm²", "Selective deposition: each precursor, with no inhibitor, on two surfaces. The first is bare Mo(110), and the second is amorphous SiO₂ with 4.1 OH per nm²"], "method": "Plane-wave PAW DFT, on periodic slabs. Learned potentials quenched any glass and proposed the poses and paths, and r²SCAN+rVV10 refined the lowest, so it gives the structures, bond lengths and charges. The other functionals' energies are single points on those structures, with hybrids only where the slab has a gap. A lower pose or path may exist, and only a few sorts of first reaction were searched.", "known_errors": "Such calculations failed our test of whether they predict a measured selectivity. A kinetic rule, which we fixed beforehand, turned their energies into a call of growth on one surface, on the other, or with no selectivity. It was right for 22 of 50 published cases (44%), where always saying “no selectivity” is right for 25. Of the 25 selective cases it got 6 and had 3 backwards, and it called 9 of the other 25 selective. Where all the functionals agreed it was right for 19 of 38. On 24 further cases it got 11, as does that same guess. This tests the slabs, the energies and that rule together, and says nothing of any one energy's accuracy. The simpler comparisons of rates that are given here weren't tested themselves, and neither they nor the methods' agreement should be read as a forecast of whether or where a film grows. Each surface is one small, ideal patch, which is taken to stay as it is. A rate is that of the most reactive site that was found, however scarce, so a face with few such sites can seem as reactive as one with many. Steps, grain boundaries, dirt, later reactions, the precursor's decomposition in the gas and the growth of nuclei are left out, so a ratio of first steps' rates isn't a film's selectivity. This method's transition states missed our check against measurements: r²SCAN+rVV10 put 18 of 19, mostly of small molecules on silicon and metals, lower against the gas than experiments do, and was off by 0.38 eV on average (76% of their mean size, or 3.7 decades in a rate at 250 °C), and rev-vdW-DF2 by 0.30 eV (59%). A second check judged r²SCAN+rVV10's mean errors by pass marks that we fixed beforehand. Its measurements are mostly of small molecules, and its desorptions mostly of weakly bound ones, near 200 K. The 55 free-energy barriers to desorption from metals were 22% off, mostly too high, which passes, but is no better than guessing one value for all (rev-vdW-DF2 was 30% off, mostly too low, and misses). Without Au and Ag r²SCAN+rVV10's error is 32%, which would miss. The 31 on bare oxides and graphite were 18% off, which passes (rev-vdW-DF2 was 29% off, and misses). The 20 prefactors of desorption were 1.5 decades off, mostly too high, which only just passes, but is no better than guessing one value for all. The 16 free-energy barriers to a first reaction on metals were 26% off, mostly too low, which misses (rev-vdW-DF2 was 26% off, mostly too low, and misses). The 14 free-energy barriers to a layer's decomposition on metals were 51% off, mostly too high, which misses, and is no better than guessing one value for all (rev-vdW-DF2 was 50% off, and misses). The worst was four times too high, in a perfect layer that left its fragments no free site, and 3 more layers gave no value. The 10 chances that a precursor reacts at a collision were 4.2 decades off, too high in 8, which misses, and is no better than guessing one value for all (rev-vdW-DF2 was 4.0 decades off, too high in 8, and misses). About half of those references are our estimates from the dose that saturates a face, whereas the calculation is for its best site. The 12 chances that H₂ or CH₄ reacts at a collision with a metal were 1.6 decades off, too high in 12, which passes (rev-vdW-DF2 was 1.0 decades off, too high in 10, and passes). The 43 full layers' densities were 27% off, which misses. On metals the outcome was right for 42 of 43 molecules that react on heating, and 18 of 27 that leave whole, which misses. Another 5 of its slowest cases hadn't ended. No rate was checked for a precursor of Mo, Ru or Hf, on a native oxide, or for any precursor on a layer. The SiO₂ slab isn't in its lowest form. The values here count from the slab as it was prepared, unless they say otherwise.", "definitions": "Energies are electronic ones, in eV, with no zero-point term. A binding energy, a top and a reaction energy count from the surface and the molecule apart, and are negative where they lie lower. A reaction's top is its highest saddle, or what stands in for one, and its products may lie higher still. Its barrier is that top above the whole molecule's bound state, as it's given. No barrier was searched between that state and the gas or a path's start, so the desorption barrier is taken as the binding's size. A reaction's values are those of the site where its path was followed, and its product may lie lower at another. A table of the fastest reaction's rates takes each method's own fastest at each temperature. A star marks what is bound to the surface, and ·H a molecule or ligand that has taken up a hydrogen.", "rates": {"about": "Rates are by transition-state theory, from each named method's energies on r²SCAN+rVV10's structures, with a value for each temperature. The spread is the range of the methods' logarithms. rev-vdW-DF2 and optB88-vdW are close kin, so their agreement shows little. Gases are ideal, with their translation, rigid rotation, symmetry number and spin. Calculated vibrations are r²SCAN+rVV10's harmonic ones, of the whole molecule and of the surface's light atoms that it engages. A small imaginary one counts as real, and any under 50 cm⁻¹ is raised to that. Estimated vibrations come from a rule of ours, which turns a gas's rigid motions into soft vibrations and is fitted to calculated ones, so their prefactors are only typical ones. On 919 calculated states, most of them outside that fit, it misses the free energy's thermal part by 12% on average (about 13-fold in a rate at 280 °C), and by far more with bulky ligands, so it's shifted to match a like calculated state where there is one. Every site is taken to cover 0.2 nm², to match the calculated one, to ignore its neighbours and to trap each molecule that strikes it while it's empty. Desorption follows from that by detailed balance. “At once” marks a constant over kT/h, about 10¹³ s⁻¹, where this theory fails and no spread is given. A reaction's rate is how fast an unreacted site is converted for good, if that were its only reaction. A product can fall back until its by-product leaves, or until a further step uses it up, which is assumed to take a second. Only the time that a site spends unreacted is counted, so a rate can exceed that step's. An H atom that splits off an arriving molecule on a metal is assumed not to return. The rate includes the wait for a molecule, so it can't exceed the collisions, and methods that all reach that limit may still differ on the barrier. Tunnelling, other conformers and a weakly bound molecule's free gliding are left out, so the spread isn't the whole error. These are single steps on an ideal face, and not rates of growth.", "celsius": [150, 250, 350], "pressures_Pa": {"precursor": 10}}, "surfaces": {"Mo(110)": {"is": "bare Mo(110)", "work_function_eV": {"r²SCAN+rVV10": 4.74}}, "SiO₂": {"is": "amorphous SiO₂ with 4.1 OH per nm²", "note": "This is one patch of 1.5 nm² of one glass, whose sites differ from each other and from other patches'. It has strained small rings, and hollows about 5 Å deep.", "slab's_band_edges_from_the_vacuum_eV": {"r²SCAN+rVV10": {"highest_filled": -8.15, "lowest_empty": -1.93}, "HSE06-D3(BJ)": {"highest_filled": -9.09, "lowest_empty": -1.75}}}}, "precursor_on_the_clean_surfaces": {"Mo(110)": {"cell": "1.12 nm², 64 atoms before the gas, 3×3 k-points and 510 eV", "doubts": ["Some of these results are doubtful; see the notes after them."], "whole_molecule": {"shortest_distances_Å": {"its Hf to the face's Mo": 2.79, "its C to the face's Mo": 2.33, "its H to the face's Mo": 1.95}, "its_most_stretched_bond": "Hf–C, by 57%", "bader_charge_of_the_bound_molecule_e": -1.23, "binding_energy_eV": {"r²SCAN+rVV10": -2.43, "rev-vdW-DF2": -2.09, "optB88-vdW": -1.82, "spread": "0.61 eV (25%)"}, "vibrations": "calculated", "desorption": {"log10_prefactor_per_second_at_250_C": 20.0, "log10_rate_constant_per_second": {"r²SCAN+rVV10": [-11.4, -5.4, -1.3], "rev-vdW-DF2": [-7.4, -2.1, 1.4], "optB88-vdW": [-4.1, 0.5, 3.6], "spread": [7.3, 5.9, 4.9]}}}, "fastest_reaction_by_r²SCAN+rVV10_at_250_C": {"equation": "Hf(MeCp)₂Me₂ → HfC₁₂H₁₃* + H* + CH₃* + CH₃*, in which further bonds part too", "doubts": ["Some of these results are doubtful; see the notes after them."], "sort": "scission of one of its C–H bonds", "lengths_at_its_top_Å": {"C–H, parting": 1.47}, "bader_charge_of_the_gas's_atoms_at_its_end_e": -2.05, "reaction_energy_eV": {"r²SCAN+rVV10": -4.19, "rev-vdW-DF2": -3.68, "optB88-vdW": -3.34, "spread": "0.85 eV (20%)"}, "vibrations": "calculated", "notes_on_the_results": {"doubts": ["Bonds other than its own changed too, and the energies include that.", "On its path the molecule comes near its periodic image, so the values include that contact."]}}, "other_reactions": [{"equation": "Hf(MeCp)₂Me₂ → Hf(MeCp)Me₂* + MeCp*", "doubts": ["Some of these results are doubtful; see the notes after them."], "r²SCAN+rVV10": {"reaction_energy_eV": -3.28}, "notes_on_the_results": {"doubts": ["One of its bonds parts where no saddle was located, so its saddle is that of another stage.", "Its saddle is very loose, or another motion's.", "On its path the molecule comes near its periodic image, so the values include that contact.", "Its reaction energy is that of a lower form of the product, to which no way was calculated."]}}, {"equation": "Hf(MeCp)₂Me₂ → Hf(MeCp)₂Me* + Me*", "doubts": ["Some of these results are doubtful; see the notes after them."], "r²SCAN+rVV10": {"reaction_energy_eV": -3.19}, "notes_on_the_results": {"doubts": ["Its top is a constrained structure, and no saddle.", "On its path the molecule comes near its periodic image, so the values include that contact.", "Its reaction energy is that of a lower form of the product, to which no way was calculated."]}}], "notes_on_the_results": {"doubts": ["The bound molecule has a bond far longer than in the gas (Hf–C, by 57%), so it's only loosely called whole. Its binding, and the barriers that count from it, are those of a molecule that has already opened or partly come apart."]}}}, "comparison": {"about": "These are calculated steps on ideal slabs, and no forecast of whether or where a film grows, even where the methods agree. A rule that we built on such steps called 22 of 50 published cases of selective deposition rightly (44%), where always saying “no selectivity” gets 25. What follows comes from the same states as the rates above. The precursor's uptake is how often an empty site gains it for at least a second. Where the bound molecule stays that long, every collision is assumed to count, less any that a calculated saddle before that state turns back. Otherwise it's the collisions times the chance of its likeliest reaction that leaves its central atom there. It has a range where a product can fall back or carry that atom off, or where the whole molecule, if it ignored its neighbours, would fill most sites but leaves within a second, as the further step that uses that state up takes a second or no time. Where r²SCAN+rVV10 has a by-product leave within that second, its calculated exit is the further step, and gives no range.", "log10_of_the_precursor's_uptake_on_Mo(110)_over_that_on_SiO₂": {"r²SCAN+rVV10": [0.7, 1.7, 2.4], "rev-vdW-DF2": [1.4, 2.3, 2.9], "optB88-vdW": [0.0, 0.1, 0.4], "spread": [1.4, 2.2, 2.5]}, "at_250_C": "By r²SCAN+rVV10, on Mo(110) the precursor binds by 2.4 eV and stays, and is assumed to be taken up at every collision, which is an upper limit, as any barrier on its way in is left out. On Mo(110) its bound state already has a bond far longer than in the gas, and so is partly reacted. On SiO₂ the precursor is taken up by reacting (O–H* + Hf(MeCp)₂Me₂ → O–Hf(MeCp)₂Me* + CH₄), at about 10^2 s⁻¹. Its calculated uptake is at least tenfold faster on Mo(110) by r²SCAN+rVV10 and rev-vdW-DF2, but within tenfold on the two by optB88-vdW. It's over 1 s⁻¹ on both by all 3 methods."}, "run_times": {"about": "Measured hours of all the calculations that this pair draws on, most of which other records share. A card is a GPU.", "programs": ["dft", "dft", "PET-MAD-S 1.6.0", "dft-python", "simple-dftd3 1.7"], "r²SCAN+rVV10": {"core_hours": 1624.14, "card_hours": 0.21}, "rev-vdW-DF2": {"core_hours": 43.02}, "optB88-vdW": {"core_hours": 46.22}, "HSE06-D3(BJ)": {"core_hours": 1.34, "card_hours": 0.05}, "ωB97M-V": {"core_hours": 5.69, "card_hours": 0.12}, "searches, and other runs": {"core_hours": 226.37, "card_hours": 0.08}}}